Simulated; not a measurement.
{"formula": "La3Mg2Ga9", "space_group": "Immm", "property": "plasma frequency and Fermi velocity", "method": {"name": "r²SCAN", "program": "The DFT code and BoltzTraP2 26.3.1", "known_error": "In our tests on 28 metals, its plasma frequencies missed the measured ones by 13% in the median and were mostly too high, most of all in the magnets Fe and FeSn, at 1.7 and 2.6 times the measured."}, "notes": ["BoltzTraP2 interpolated the bands from 818 irreducible k-points. The sums over the Fermi surface are at 300 K, without spin–orbit coupling. The plasma frequency is Drude's, unscreened. All electrons are taken to have one mean free path λ, which isn't calculated. Correlations that make electrons heavier are left out."], "structure": {"cell": {"a": 4.352, "b": 10.028, "c": 13.486}, "sites": [["La", "2a", 0, 0, 0], ["La", "4i", 0, 0, 0.3101], ["Mg", "4h", 0, 0.2096, 0.5], ["Ga", "2d", 0.5, 0, 0.5], ["Ga", "8l", 0, 0.2721, 0.1446], ["Ga", "8l", 0, 0.3687, 0.3346]], "relaxed_in": "r²SCAN", "starting_structure": "a calculated one from the Alexandria database"}, "values": {"plasma_frequency_eV": 3.08, "rms_fermi_velocity_1e5_m_per_s": 5.15, "resistivity_times_mean_free_path_1e-16_ohm_m2": 30.2, "lowest_plasma_frequency_eV": 2.51, "highest_plasma_frequency_eV": 3.35, "resistivity_times_mean_free_path_along_best_axis_1e-16_ohm_m2": 26.2, "resistivity_times_mean_free_path_along_worst_axis_1e-16_ohm_m2": 43.0}, "ground_state": {"method": "r²SCAN", "program": "dft", "energy_above_hull_meV_per_atom": 32, "magnetic_order": "none"}, "notes_on_the_results": {"notes": ["The plasma frequency is 3.35 eV along b, 3.31 along a and 2.51 along c, with a root mean square of 3.08. On their own k-mesh, these sums have 0.29 states per eV and atom at the Fermi level.", "The resistivity times λ is 26.2 × 10⁻¹⁶ Ω m² along b, 26.3 along a and 43.0 along c, with a harmonic mean of 30.2."]}, "run_times": {"this_property": ["r²SCAN single point with band energies, 7 runs (14 atoms, 160 k-points): from 16 s (bands at 54 k-points) to 49 s (bands at 818 k-points) on 16 vCPUs (AMD EPYC), summing to 3.9 min.", "BoltzTraP2, band interpolation and Boltzmann transport, 4 runs (14 atoms): from 3 s (6 bands, 54 irreducible k-points) to 7 s (7 bands, 818 irreducible k-points) on 4 vCPUs (AMD EPYC), summing to 18 s.", "Together these used 64 vCPU-minutes."]}}